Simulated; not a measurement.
{"subject": "Segregation of P in place of Si to the coincidence interface of Si-terminated CoSi2(111) with bcc Ta(110)", "series": ["Guests in place of Si at the coincidence interface of Si-terminated CoSi2(111) with bcc Ta(110), in which the guest changes", "P in place of Si at the interfaces of CoSi2 (fluorite), in which the other material or the faces that meet changes"], "method": "Plane-wave PAW r²SCAN, at a cutoff of 510 eV, with no spin–orbit coupling, zero-point energy or entropy. The periodic cell has 184 sites and one guest for every 1.22 nm² of the interface, 9.9 Å from its images. Its size is fixed, and its second interface, whose atoms are held, is 12.5 Å away across the CoSi2. The learned potential PET-MAD proposed forms at the interface from 65 starts. r²SCAN relaxed 6 of those forms, mostly the likeliest to be lowest. The perfect crystal, in a cell of 96 sites, was searched likewise. Throughout, the perfect crystal included, the guest replaces one Si atom. It may prefer another sort of site, which isn't compared here. A guest beside a vacancy wasn't tried, and a large one may lie lower there. Nor was it tried on the sites of the Ta or inside that, where it may lie lower. Relaxations ran to 0.015 eV/Å, looser than the program's default, on 4 k-points with a Gaussian smearing of 0.25 eV. Each energy is a single point on 23 k-points, at a smearing of 0.15 eV, with a search for lower electronic states, extrapolated to no smearing. In those the program solves a few k-points and interpolates to the rest, which isn't its default, and the search's trials take a coarser mesh. The other cells' meshes are about as dense. The other methods are such single points on r²SCAN's lowest structures, scaled to their own volume of CoSi2: PBEsol (390 eV, lengths × 0.9993) and RPBE (390 eV, lengths × 1.0144). Neighbours are an element's atoms up to 1.25 times as far as its nearest. A segregation energy is a form's energy less that of the guest's lowest form in the perfect crystal, so a negative one means that the interface binds it. Whether the guest would dissolve or precipitate isn't tested.", "known_errors": "In our tests on 6 cases at interfaces, twice the area moved the lowest segregation energy by 0.04 eV on average (8% of the mean size, and at most 0.11 eV), and the change in the work of separation by 0.07 eV on average (8% of the mean size, and at most 0.18 eV). Harder searches on other potentials found a form over 0.05 eV lower, in the bulk or at the interface, in none of 20 random cases, and on the faces in 4 of 20. None of those tests had a compound wire or SiO2. ", "lab_check": "Too few measurements could be compared to pass or fail our segregation energies at interfaces. Against the only one, a loosely measured enthalpy at Al's interface with Al₂O₃, r²SCAN bound the guest too weakly, by 57% of the measured size.", "clean_interface": {"method": "r²SCAN", "surface_cells_of_wire_and_partner": [5, 8], "angle_between_their_shortest_lattice_vectors_deg": 24.7, "wire_strain_percent": 0, "partner_principal_strains_percent": [0.5, -1.5], "wire_thickness_A": 12.5, "partner_thickness_A": 9.2, "wire_atoms_in_a_full_layer": 30, "wire_atoms_added_at_the_interface": 0, "wires_outer_layers": [{"atoms": 30, "spacing_from_the_partners_first_layer_A": 2.74}], "pairs_across_the_interface": {"Co-Ta": {"shortest_A": 2.75, "within_3.55_A": {"pairs_per_nm2": 21.3, "mean_A": 3.1}}, "Si-Ta": {"shortest_A": 2.46, "within_3.37_A": {"pairs_per_nm2": 26.2, "mean_A": 2.78}}}, "a_layer_of_the_wire": "It has 3 planes, over which its values are means. The outermost plane is 2.08 Å from the partner's first layer.", "work_of_separation_J_m2": 3.91, "work_of_parting_one_layer_within_the_wire_J_m2": 3.05, "found_by": "learned potentials' searches over translations and the number of the wire's formula units, with the lowest forms relaxed in r²SCAN. The orientation and termination were chosen, and the interface was kept sharp."}, "in_the_perfect_crystal": [{"form": "in place of Si", "r²SCAN": {"site_without_the_guest": {"neighbours": "4 Co at a mean 2.30 Å and 6 Si at a mean 2.66 Å", "Voronoi_volume_A3": 13.5}, "guest_to_neighbours_A": {"Co": [2.23, 2.23, 2.24, 2.24], "Si": [2.69, 2.69, 2.69, 2.7, 2.7, 2.7]}, "guest_Voronoi_volume_A3": 13.3, "largest_move_of_the_host_A": 0.07, "guest_Bader_charge_e": -0.36}}], "at_the_interface": [{"form": "in place of Si, 1.1 Å from the plane", "such_places_per_nm2": 1.63, "r²SCAN": {"site_without_the_guest": {"neighbours": "3 Co at a mean 2.25 Å, 2 Ta at a mean 2.65 Å and 3 Si at a mean 2.60 Å", "Voronoi_volume_A3": 13.6}, "guest_to_neighbours_A": {"Co": [2.11, 2.23, 2.24], "Ta": [2.38, 2.81], "Si": [2.52, 2.58, 2.81]}, "guest_Voronoi_volume_A3": 13.3, "largest_move_of_the_host_A": 0.08, "guest_Bader_charge_e": -0.76, "segregation_energy_eV": -0.6}}, {"form": "in place of Si, 1.1 Å from the plane (the roomiest site)", "such_places_per_nm2": 1.63, "r²SCAN": {"site_without_the_guest": {"neighbours": "3 Co at a mean 2.27 Å, 3 Si at a mean 2.60 Å and 2 Ta at a mean 2.66 Å", "Voronoi_volume_A3": 13.8}, "guest_to_neighbours_A": {"Co": [2.1, 2.23, 2.23], "Ta": [2.37, 2.88], "Si": [2.47, 2.6, 2.8]}, "guest_Voronoi_volume_A3": 13.4, "largest_move_of_the_host_A": 0.24, "guest_Bader_charge_e": -0.72, "segregation_energy_eV": -0.54}}, {"form": "in place of Si, 1.0 Å from the plane", "such_places_per_nm2": 1.63, "r²SCAN": {"site_without_the_guest": {"neighbours": "3 Co at a mean 2.27 Å, 3 Si at a mean 2.59 Å and 3 Ta at a mean 2.68 Å", "Voronoi_volume_A3": 13.1}, "guest_to_neighbours_A": {"Co": [2.18, 2.19, 2.29], "Ta": [2.5, 2.57, 2.82], "Si": [2.61, 2.67, 2.73]}, "guest_Voronoi_volume_A3": 13.0, "largest_move_of_the_host_A": 0.09, "guest_Bader_charge_e": -0.9, "segregation_energy_eV": -0.46}}, {"form": "in place of Si, 1.0 Å from the plane", "such_places_per_nm2": 1.63, "r²SCAN": {"site_without_the_guest": {"neighbours": "3 Co at a mean 2.30 Å, 4 Ta at a mean 2.81 Å and 3 Si at a mean 2.65 Å", "Voronoi_volume_A3": 13.5}, "guest_to_neighbours_A": {"Co": [2.16, 2.3, 2.32], "Ta": [2.45, 2.59, 2.92, 3.03], "Si": [2.67, 2.72, 2.87]}, "guest_Voronoi_volume_A3": 13.3, "largest_move_of_the_host_A": 0.12, "guest_Bader_charge_e": -0.88, "segregation_energy_eV": -0.42}}, {"form": "in place of Si, 1.0 Å from the plane", "such_places_per_nm2": 1.63, "r²SCAN": {"site_without_the_guest": {"neighbours": "3 Co at a mean 2.27 Å, 3 Si at a mean 2.55 Å and 3 Ta at a mean 2.67 Å", "Voronoi_volume_A3": 12.9}, "guest_to_neighbours_A": {"Co": [2.18, 2.2, 2.27], "Ta": [2.49, 2.58, 2.84], "Si": [2.58, 2.67, 2.68]}, "guest_Voronoi_volume_A3": 12.9, "largest_move_of_the_host_A": 0.19, "guest_Bader_charge_e": -0.89, "segregation_energy_eV": -0.38}}, {"form": "in place of Si, 2.4 Å from the plane (the tightest site)", "such_places_per_nm2": 1.63, "r²SCAN": {"site_without_the_guest": {"neighbours": "4 Co at a mean 2.26 Å and 5 Si at a mean 2.55 Å", "Voronoi_volume_A3": 12.5}, "guest_to_neighbours_A": {"Co": [2.17, 2.18, 2.22, 2.24], "Si": [2.56, 2.58, 2.58, 2.61, 2.62]}, "guest_Voronoi_volume_A3": 12.2, "largest_move_of_the_host_A": 0.08, "guest_Bader_charge_e": -0.43, "segregation_energy_eV": 0.1}}], "lowest_form": {"segregation_energy_eV": {"r²SCAN": -0.6, "PBEsol": -0.56, "RPBE": -0.55}, "agreement": "The methods agree on the sign. In r²SCAN, PBEsol and RPBE the interface binds the guest. They span 0.05 eV, or 8% of the largest."}, "structure": {"about": "The lowest form at the interface, relaxed in r²SCAN, in Å, from the guest outwards. The interface is normal to z.", "cell": [[-7.517, 6.51, 0.0], [-11.276, -6.51, 0.0], [-0.964, 0.366, 21.66]], "atoms": "P 0.00 0.00 0.00; Co -0.14 -1.86 -0.98; Co 1.76 1.34 -0.28; Co -1.79 1.29 -0.39; Ta -0.05 0.91 2.20; Si 1.94 -0.80 -1.40; Si -2.09 -0.79 -1.28; Ta -0.15 -1.92 2.04; Si 0.01 2.48 -1.32; Si 1.59 -2.82 -0.05; Ta 2.52 -0.39 2.12; Si -1.75 -2.91 0.13; Si -1.81 1.31 -2.79; Si 1.90 1.30 -2.79; Ta -2.82 -0.84 2.13; Si 0.16 -2.00 -3.14; Si -3.81 0.42 0.13; Si 3.88 0.34 0.13; Si -1.81 3.48 0.11; Ta -2.63 2.04 2.15; Co -1.80 -0.91 -3.50; Si 1.81 3.67 0.14; Co 3.71 -1.94 -0.34; Co 2.01 -0.84 -3.67; Ta 0.17 3.70 2.15; Co -3.84 -1.89 -0.28; Ta 2.84 2.43 2.12; Co 0.07 2.40 -3.57; Si -0.06 -4.12 -1.44; Si 0.06 0.23 -4.37; Si 3.54 2.48 -1.25; Ta 2.36 -3.25 2.24; Si -3.73 2.45 -1.31; Ta -1.45 0.05 4.50; Co -0.05 4.73 -0.47; Ta 1.14 -1.17 4.48; Ta 1.39 1.68 4.52; Si -3.73 -1.95 -2.81; Si 3.81 -1.96 -2.85; Ta -0.54 -4.75 2.10; Ta -3.16 -3.65 2.09; Si 0.04 4.60 -2.84; Ta -1.21 2.89 4.51; Ta -1.68 -2.79 4.46; Co -1.95 -5.18 -0.34; Co 0.06 -4.17 -3.73; Co -3.67 2.39 -3.57; Co 3.84 2.33 -3.47; Si -3.73 -4.05 -1.41; Si -3.68 0.23 -4.33; Co 5.45 1.35 -1.05; Si -1.79 -3.04 -4.51; Ta 5.12 -1.51 2.09; Si 1.99 -3.07 -4.46; Si 5.58 -0.89 -1.44; Si -5.63 -0.82 -1.29; Co -5.67 1.46 -0.49; Si 1.97 3.48 -4.32; Ta -5.47 0.47 2.14; Si -1.81 3.44 -4.44; Si 3.84 0.20 -4.51; Co 3.80 4.58 -0.39; Ta 3.97 0.46 4.47; Ta 5.48 1.32 2.06; Ta 0.89 -4.02 4.49; Si 1.89 5.72 -1.31; Si -1.80 -0.87 -5.84; Ta -4.04 1.26 4.52; Si -1.83 -5.20 -2.84; Ta 3.74 -2.37 4.50; Si 1.99 -0.90 -5.96; Si 0.05 2.41 -5.87; Ta -4.25 -1.57 4.53; Si -5.60 1.33 -2.84; Ta 3.00 5.31 2.14; Si 5.64 3.24 -0.02; Ta -5.70 -2.31 2.25; Si 3.82 4.57 -2.78; Ta 1.60 4.52 4.52; Co -3.62 -4.09 -3.68; Co 0.03 0.17 -6.66; Co -5.58 -0.86 -3.56; Si 5.82 1.25 -3.18; Co 5.70 -0.92 -3.73; Ta -0.04 0.86 6.83; Co 1.96 5.65 -3.57; Ta 4.18 3.30 4.51; Ta -0.29 -1.98 6.79; Si 7.18 0.47 -0.05; Ta 2.56 -0.35 6.81; Si 0.08 -4.14 -6.01; Si -3.66 2.41 -5.90; Si 3.84 2.38 -5.82; Ta -1.90 -5.63 4.50; Si -7.46 0.25 0.11; Ta -2.86 -0.76 6.86; Si 1.87 1.34 -7.16; Co -3.65 0.25 -6.61; Ta -2.63 2.07 6.82; Co 1.98 -3.06 -6.78; Co -1.80 -3.00 -6.86; Si -5.58 -3.02 -4.37; Co 1.99 3.51 -6.61; Ta 0.21 3.72 6.83; Si 0.15 -1.97 -7.54; Si -1.76 1.29 -7.49; Co -1.79 3.45 -6.77; Ta 2.78 2.49 6.86; Co 3.84 0.25 -6.86; Ta 2.31 -3.19 6.81; Ta 6.54 -0.77 4.48; Si -3.65 -4.16 -5.97; Si -5.59 -0.85 -5.87; Ta -6.85 -0.36 4.51; Ta -3.08 -3.60 6.81; Ta 8.00 0.00 2.23; Si -3.77 -1.92 -7.16; Si 5.72 -0.89 -6.02; Ta -0.50 -4.82 6.80; Ta 6.78 2.09 4.49; Si 1.98 5.67 -5.90; Ta 5.14 -1.57 6.81; Si -7.45 0.19 -4.43; Si 3.87 -1.98 -7.56; Ta 5.34 1.27 6.80; Ta -5.43 0.47 6.83; Si 0.13 4.51 -7.50; Si 7.64 0.18 -4.47; Si 0.15 0.13 -8.93; Ta 3.00 5.33 6.82; Ta -5.68 -2.39 6.84; Ta 1.15 -1.24 9.07; Co -5.61 -3.09 -6.66; Ta -1.38 0.09 9.23; Si -1.77 -5.23 -7.56; Si -5.51 1.26 -7.50; Ta 1.26 1.63 9.26; Si -3.52 0.23 -8.89; Si 3.88 4.54 -7.50; Si 5.78 1.28 -7.54; Co 2.23 1.24 -9.28; Ta -1.26 2.96 9.09; Si -1.50 -3.15 -9.08; Ta -1.74 -2.73 9.20; Si 2.12 3.48 -8.89; Si 2.05 -3.11 -9.05; Si -1.71 3.38 -9.03; Si 4.14 0.10 -9.08; Ta 3.89 0.53 9.20; Co -7.43 0.20 -6.77; Ta 0.93 -4.02 9.18; Co -3.40 -2.02 -9.28; Ta -4.00 1.20 9.22; Ta 3.73 -2.36 9.18; Co 7.62 0.19 -6.78; Co -1.63 1.26 -10.00; Co 0.26 -2.04 -10.06; Ta 1.63 4.46 9.22; Ta -4.38 -1.63 9.26; Ta 7.95 0.06 6.81; Si 0.51 2.13 -10.29; Si 2.05 -0.66 -10.32; Si -1.83 -1.01 -10.47; Ta 4.26 3.35 9.23; Co 0.22 4.37 -9.87; Co 3.89 -2.00 -9.95; Ta -1.91 -5.61 9.18; Si -5.49 -3.13 -8.93; Si -3.64 2.34 -10.45; Ta 6.57 -0.76 9.18; Co -5.42 1.11 -9.87; Si 0.24 -4.34 -10.47; Si 3.81 2.24 -10.47; Co -1.75 -5.25 -9.95; Ta -6.90 -0.30 9.09; Ta 6.79 2.02 9.07; Si -5.13 -1.13 -10.29; Si -3.58 -3.91 -10.32; Si -7.35 0.12 -9.03; Co 4.01 4.52 -10.00; Co 5.90 1.22 -10.06; Si 7.69 0.14 -9.05; Si 2.00 5.60 -10.45; Si 5.88 -1.09 -10.47"}, "run_times": ["relaxations with the learned potential PET-MAD, which propose the guest's sites, 2 runs (96 to 184 atoms): 45 to 398 s each on 16 vCPUs (AMD EPYC).", "r²SCAN relaxation, 2 runs (96 atoms): 68 to 70 s each on 8 vCPUs (AMD EPYC).", "r²SCAN single point, with a search for lower electronic states, in the DFT code, 2 runs (96 atoms): 477 to 519 s each on 8 vCPUs (AMD EPYC).", "PBEsol stresses of the perfect crystal, for its lattice, in the DFT code (3 atoms): 6 s on 16 vCPUs (AMD EPYC).", "PBEsol single point, with a search for lower electronic states, in the DFT code, 2 runs (96 atoms): 176 to 190 s each on 8 vCPUs (AMD EPYC).", "RPBE stresses of the perfect crystal, for its lattice, in the DFT code (3 atoms): 6 s on 16 vCPUs (AMD EPYC).", "RPBE single point, with a search for lower electronic states, in the DFT code, 2 runs (96 atoms): 163 to 179 s each on 8 vCPUs (AMD EPYC).", "r²SCAN relaxation, 8 runs (184 atoms): 421 to 623 s each on 16 vCPUs (AMD EPYC, AMD EPYC 9755, Intel Xeon, Intel Xeon 6975P-C).", "r²SCAN single point, with a search for lower electronic states, in the DFT code, 7 runs (184 atoms): 1,561 to 2,481 s each on 16 vCPUs (AMD EPYC, Intel Xeon).", "PBEsol single point, with a search for lower electronic states, in the DFT code (184 atoms): 920 s on 16 vCPUs (Intel Xeon 6975P-C).", "PBEsol single point, with a search for lower electronic states, in the DFT code (184 atoms): 32 s on one H200.", "RPBE single point, with a search for lower electronic states, in the DFT code (184 atoms): 920 s on 16 vCPUs (Intel Xeon 6975P-C).", "RPBE single point, with a search for lower electronic states, in the DFT code (184 atoms): 38 s on one H200."]}